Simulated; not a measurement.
{"formula": "LiBr·2H2O", "space_group": "P2_1/c", "property": "refractive index and optical absorption", "method": {"name": "r²SCAN+rVV10 by independent particles, moved to HSE06's gap, without excitons, local fields, phonons or spin–orbit coupling", "program": "dft", "known_error": "In our tests on 54 crystals with direct gaps over 1.2 eV, it missed the refractive index measured below the gap by 3% on average, while Abbe numbers were about a quarter too high, and absorption near the edge was often only half the measured."}, "notes": ["Local fields would lower the index and the absorption most for light polarised perpendicular to its layers. In our tests on four layered semiconductors, that index less the one within the layers was 0.2 to 0.6 too high, so a large birefringence may be half the real one, and a small one many times too small or of the wrong sign.", "The remaining notes are on the crystal's structure and ground state.", "The gap in r²SCAN+rVV10 is typically 20 to 30% too narrow, by our tests."], "caution": "Some of these results are doubtful; see the notes after them.", "values": {"refractive_index_at_long_wavelengths": 1.63, "electronic_permittivity": 2.66, "refractive_index_at_589_nm": 1.65, "birefringence_at_long_wavelengths": 0.008, "birefringence_at_589_nm": 0.01, "abbe_number": 44, "onset_of_direct_absorption_at_1_per_μm_eV": 5.8, "onset_above_band_gap_eV": 0.06, "onset_of_direct_absorption_at_10_per_μm_eV": 6.44, "direct_absorption_at_589_nm_per_μm": 0, "efficiency_of_an_ideal_solar_cell_0.5_μm_thick_by_direct_absorption_percent": 0.0}, "structure": {"cell": {"a": 6.265, "b": 9.386, "c": 6.212, "beta": 110.89}, "sites": [["Li", "4e", 0.0018, 0.1604, 0.0399], ["O", "4e", 0.1816, 0.2034, 0.8116], ["O", "4e", 0.1937, 0.5135, 0.6919], ["H", "4e", 0.2112, 0.1072, 0.7663], ["H", "4e", 0.2168, 0.5426, 0.8502], ["H", "4e", 0.3337, 0.2421, 0.8878], ["H", "4e", 0.3482, 0.0043, 0.1949], ["Br", "4e", 0.3017, 0.621, 0.2134]], "relaxed_in": "r²SCAN+rVV10", "starting_structure": "a guess, made by putting other elements into another crystal's structure, and relaxing or resizing it with learned potentials"}, "ground_state": {"method": "r²SCAN+rVV10", "program": "dft", "energy_above_hull_meV_per_atom": 0, "magnetic_order": "none"}, "notes_on_the_results": {"notes": ["Every transition is moved up by 0.77 eV, which makes the least direct gap 5.74 eV, as in HSE06. That is also its band gap.", "The transition across r²SCAN+rVV10's least direct gap, at Γ, is allowed: its Kane energy 2|p|²/m is 2.23 eV, as a mean over polarisations.", "Some polarisation reaches 1 per μm at 5.75 eV, and at 6.17 eV all of them do, a spread of 0.42 eV. The first polarisation lies nearly perpendicular to the ab plane and the last at 8° from a, 90° apart.", "Up to 13 eV, the mean ε₂, smoothed by 0.1 eV, has peaks of 3.6 at 8.7 eV and 3.4 at 11.1 eV.", "Spin–orbit coupling, which is left out, narrows the band gap by 0.09 eV, and may move the onsets by as much.", "The onsets share the error of HSE06's gap. In our tests on crystals other than halides to which it gave 4 to 6 eV, HSE06 missed 14 measured band gaps by 0.4 eV on average, nearly always too narrow, and 28 edges of absorption by as much, either way."]}, "run_times": {"this_property": ["HSE06 single point with band energies (32 atoms, 20 k-points, bands at 6 k-points): 13 s on 16 vCPUs (AMD EPYC).", "r²SCAN+rVV10 single point with independent-particle optics (32 atoms, 48 k-points, 24-point k-mesh for the optics, 133 bands, k·p interpolation between the k-points): 25 s on 16 vCPUs (AMD EPYC).", "r²SCAN+rVV10 single point with independent-particle optics (32 atoms, 48 k-points, 1 k-point for the optics, 54 empty bands): 11 s on 16 vCPUs (AMD EPYC).", "Together these used 13 vCPU-minutes."]}}